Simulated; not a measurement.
{"formula": "CsAgBrCl", "space_group": "P4/nmm", "property": "effective masses", "method": {"name": "r²SCAN+rVV10 without spin–orbit coupling or phonons, as the bare bands' conductivity masses, averaged over each edge's carriers at 300 K", "program": "The DFT code and BoltzTraP2 26.3.1", "known_error": "In our tests against HSE06 with spin–orbit coupling, r²SCAN's mean masses were 8% off for the electrons of 12 semiconductors and 13% off for the holes of nine, which were mostly too light."}, "notes": ["A carrier's mass is the harmonic mean over directions.", "The distance to the next band is the least at one k-point, among the states within 0.1 eV of the edge.", "Spin–orbit coupling splits a degenerate valence top, and can make the holes' density-of-states mass lighter.", "Values are capped at 50 mₑ. A heavier mass is only rough, and the interpolation's noise can make it far too light.", "The remaining notes are on the crystal's structure and ground state.", "r²SCAN+rVV10 puts Cu's and Ag's filled d levels too high, so such a compound's gap is typically 1 to 2 eV too narrow, and can close."], "structure": {"origin_choice": 2, "cell": {"a": 5.183, "c": 9.86}, "sites": [["Cs", "2c", 0.25, 0.25, 0.2969], ["Ag", "2c", 0.25, 0.25, 0.8927], ["Br", "2a", 0.75, 0.25, 0], ["Cl", "2c", 0.25, 0.25, 0.6392]], "relaxed_in": "r²SCAN+rVV10", "starting_structure": "a calculated one, made by putting other elements into a structure from the Materials Project or the Crystallography Open Database and relaxing it with the learned potential PET-OMat"}, "values": {"electron_mass_mₑ": 0.32, "electron_masses_by_direction_mₑ": {"in the ab plane": 0.28, "along c": 0.42}, "electron_density_of_states_mass_mₑ": 0.32, "effective_density_of_conduction_states_at_300_K_per_cm3": 4.5e+18, "conduction_bottom_at": "Γ", "distance_to_the_next_conduction_band_eV": 0.48, "hole_mass_mₑ": 1.1, "hole_masses_by_direction_mₑ": {"in the ab plane": 0.71, "along c": "over 50"}, "hole_density_of_states_mass_mₑ": 4.3, "effective_density_of_valence_states_at_300_K_per_cm3": 2.2e+20, "valence_top_at": "M", "distance_to_the_next_valence_band_eV": 0.0}, "ground_state": {"method": "r²SCAN+rVV10", "program": "dft", "energy_above_hull_meV_per_atom": 16, "magnetic_order": "none"}, "notes_on_the_results": {"notes": ["Holes, whose edge lies at M: 0.71 mₑ in the ab plane and over 620 along c, with a harmonic mean of 1.06. Their density-of-states mass, with all bands and valleys, is 4.31 mₑ. Two bands meet at the edge, to within 5 meV."]}, "run_times": {"this_property": ["r²SCAN+rVV10 single point with band energies, 2 runs (8 atoms, 75 k-points): 4 s (bands at 1 k-point) and 12 s (bands at 30 k-points) on 4 vCPUs (AMD EPYC).", "r²SCAN+rVV10 single point with band energies, 5 runs (8 atoms, 75 k-points): from 9 s (bands at 247 k-points) to 29 s (bands at 252 k-points) on 16 vCPUs (Intel Xeon), summing to 73 s.", "BoltzTraP2, band interpolation and Boltzmann transport (8 atoms, 3 bands, 626 irreducible k-points): 13 s on 4 vCPUs (AMD EPYC).", "Together these used 21 vCPU-minutes."]}}